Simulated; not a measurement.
{"series": "added S (3/2 for each (1×1) cell), on bare (100) faces of the class: group IV", "what_changes": "the material, and with it the slab's cell and thickness", "about": "These values are gathered from the members' own records, and the series may have further members that aren't given here. A pair of members is compared in the methods that have both. The methods disagree on it if two put it in opposite orders, each by more than any stated margin, and it's otherwise too close to tell if one is within that margin. Signs are counted likewise. A percentage is null where the mean size is within the margin. Agreement between methods doesn't show that they're right.", "quantities": [{"quantity": "the mean energy of 1/2 S₂(g) → S(surface), in eV", "methods_and_checks": ["r²SCAN+rVV10, on the lowest structures that a search on learned potentials and DFT's relaxations found. A mean or a change counts from the starting surface. RPBE, rev-vdW-DF2 and HSE06 are single points on the r²SCAN+rVV10 structures and lattice, and of those only rev-vdW-DF2 has dispersion. The cell keeps the untreated lattice, so a modified layer can be strained. Energies have no zero-point, thermal or spin–orbit terms, and none is a barrier. Against measurements, r²SCAN+rVV10 overbound atoms on metals by a mean 12% of their bonds (28% for halogens), where RPBE erred by 5%, and its shifts of levels were off by 38%. Both missed our marks. No binding energy was checked on a semiconductor."], "members": [{"member": "bare Ge(100), with buckled dimers (p(2×2)), at 9.4 per nm²", "note": "Back bonds broken in the cell: 9. Added atoms that lie beneath a neighbour: 1. Atoms other than H, N, O, S and halogens that lie over 1.2 Å from the starting places that they best match: 3 Ge (up to 3.3 Å; 2 lifted by over 1.5 Å, and at most 2.1). New bonds among the surface's own atoms: 1 Ge–Ge.", "r²SCAN+rVV10": -1.7, "RPBE": -1.19, "rev-vdW-DF2": -1.56, "HSE06": -1.52}, {"member": "bare Si(100), with buckled dimers (p(2×2)), at 10.2 per nm²", "note": "Back bonds broken in the cell: 9. Added atoms that lie beneath a neighbour: 1. Atoms other than H, N, O, S and halogens that lie over 1.2 Å from the starting places that they best match: 5 Si (up to 3.9 Å). New bonds among the surface's own atoms: 1 Si–Si.", "r²SCAN+rVV10": -2.29, "RPBE": -1.75, "rev-vdW-DF2": -2.17, "HSE06": -2.12}], "agreement": {"margin": 0.03, "all methods": {"on_each_member's_sign": {"agree": 2, "disagree": 0}, "on_each_pair's_order": {"agree": 1, "disagree": 0}}, "RPBE against r²SCAN+rVV10": {"on_each_member's_sign": {"agree": 2, "disagree": 0}, "on_each_pair's_order": {"agree": 1, "disagree": 0}, "mean_difference": 0.525, "mean_absolute_difference_as_percent_of_the_mean_size": 26.3, "mean_absolute_difference_in_changes_between_members_as_percent_of_their_mean_size": 5.1}, "rev-vdW-DF2 against r²SCAN+rVV10": {"on_each_member's_sign": {"agree": 2, "disagree": 0}, "on_each_pair's_order": {"agree": 1, "disagree": 0}, "mean_difference": 0.13, "mean_absolute_difference_as_percent_of_the_mean_size": 6.5, "mean_absolute_difference_in_changes_between_members_as_percent_of_their_mean_size": 3.4}, "HSE06 against r²SCAN+rVV10": {"on_each_member's_sign": {"agree": 2, "disagree": 0}, "on_each_pair's_order": {"agree": 1, "disagree": 0}, "mean_difference": 0.175, "mean_absolute_difference_as_percent_of_the_mean_size": 8.8, "mean_absolute_difference_in_changes_between_members_as_percent_of_their_mean_size": 1.7}}}, {"quantity": "the rise of the vacuum level over the slab's inside, in eV", "methods_and_checks": ["r²SCAN+rVV10, on the lowest structures that a search on learned potentials and DFT's relaxations found. A mean or a change counts from the starting surface. RPBE, rev-vdW-DF2 and HSE06 are single points on the r²SCAN+rVV10 structures and lattice, and of those only rev-vdW-DF2 has dispersion. The cell keeps the untreated lattice, so a modified layer can be strained. Energies have no zero-point, thermal or spin–orbit terms, and none is a barrier. Against measurements, r²SCAN+rVV10 overbound atoms on metals by a mean 12% of their bonds (28% for halogens), where RPBE erred by 5%, and its shifts of levels were off by 38%. Both missed our marks. No binding energy was checked on a semiconductor. A rebuilt layer's shift of levels depends on the structure that its search ended in, which all the methods share. In 76 such layers a second search moved it by a mean 22% (0.24 eV) in r²SCAN+rVV10, and by up to 2 eV, with a change of sign. It moved 78 plain overlayers' shifts by a mean 4%, and seven of those by 0.05 to 0.5 eV."], "members": [{"member": "bare Ge(100), with buckled dimers (p(2×2)), at 9.4 per nm²", "r²SCAN+rVV10": 1.29, "RPBE": 1.3, "rev-vdW-DF2": 1.31, "HSE06": 1.42}, {"member": "bare Si(100), with buckled dimers (p(2×2)), at 10.2 per nm²", "r²SCAN+rVV10": 0.72, "RPBE": 0.69, "rev-vdW-DF2": 0.74, "HSE06": 0.81}], "agreement": {"margin": 0.03, "all methods": {"on_each_member's_sign": {"agree": 2, "disagree": 0}, "on_each_pair's_order": {"agree": 1, "disagree": 0}}, "RPBE against r²SCAN+rVV10": {"on_each_member's_sign": {"agree": 2, "disagree": 0}, "on_each_pair's_order": {"agree": 1, "disagree": 0}, "mean_difference": -0.01, "mean_absolute_difference_as_percent_of_the_mean_size": 2.0, "mean_absolute_difference_in_changes_between_members_as_percent_of_their_mean_size": 7.0}, "rev-vdW-DF2 against r²SCAN+rVV10": {"on_each_member's_sign": {"agree": 2, "disagree": 0}, "on_each_pair's_order": {"agree": 1, "disagree": 0}, "mean_difference": 0.02, "mean_absolute_difference_as_percent_of_the_mean_size": 2.0, "mean_absolute_difference_in_changes_between_members_as_percent_of_their_mean_size": 0.0}, "HSE06 against r²SCAN+rVV10": {"on_each_member's_sign": {"agree": 2, "disagree": 0}, "on_each_pair's_order": {"agree": 1, "disagree": 0}, "mean_difference": 0.11, "mean_absolute_difference_as_percent_of_the_mean_size": 10.9, "mean_absolute_difference_in_changes_between_members_as_percent_of_their_mean_size": 7.0}}}]}